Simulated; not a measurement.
{"formula": "La2S3", "space_group": "Pnma", "property": "electric field gradients and quadrupole couplings", "method": {"name": "r²SCAN+rVV10", "program": "dft", "known_error": "In our tests on 74 crystals, 83 quadrupole couplings of various elements lay typically 10% from the measured ones, and within 25% four times in five, though small ones can be far off."}, "notes": ["The gradients are for atoms at rest. Vzz is the tensor's principal value of largest size. A coupling is the size of eQVzz/h, for the isotope's tabulated quadrupole moment Q (Stone, IAEA, INDC(NDS)-0833, 2021). A site's number counts its element's sites in the structure's order.", "The remaining notes are on the crystal's structure and ground state.", "A crystal with this formula and space group has been made, but this one began from another, predicted structure, and needn't have the same arrangement of atoms.", "The gap in r²SCAN+rVV10 is typically 20 to 30% too narrow, by our tests."], "caution": "The crystal's structure or ground state is in some doubt; see the notes after the results.", "structure": {"cell": {"a": 11.174, "b": 4.121, "c": 10.866}, "sites": [["La", "4c", 0.0077, 0.25, 0.186], ["La", "4c", 0.1908, 0.25, 0.5071], ["S", "4c", 0.1207, 0.25, 0.9446], ["S", "4c", 0.2708, 0.25, 0.201], ["S", "4c", 0.4524, 0.25, 0.8735]], "relaxed_in": "r²SCAN+rVV10", "starting_structure": "a calculated one from the Alexandria database"}, "values": {"sites": {"La1": {"Vzz_1e21_V_per_m2": 6.01, "asymmetry": 0.37, "Vzz_axis": "along b", "isotope": "139La", "quadrupole_coupling_size_MHz": 29.9, "highest_NQR_line_MHz": 6.32}, "La2": {"Vzz_1e21_V_per_m2": -4.62, "asymmetry": 0.67, "Vzz_axis": "along b", "isotope": "139La", "quadrupole_coupling_size_MHz": 23.0, "highest_NQR_line_MHz": 4.7}, "S1": {"Vzz_1e21_V_per_m2": -2.52, "asymmetry": 0.57, "isotope": "33S", "quadrupole_coupling_size_MHz": 4.23, "highest_NQR_line_MHz": 2.23}, "S2": {"Vzz_1e21_V_per_m2": 2.29, "asymmetry": 0.37, "isotope": "33S", "quadrupole_coupling_size_MHz": 3.84, "highest_NQR_line_MHz": 1.96}, "S3": {"Vzz_1e21_V_per_m2": -1.82, "asymmetry": 0.25, "isotope": "33S", "quadrupole_coupling_size_MHz": 3.05, "highest_NQR_line_MHz": 1.54}}}, "ground_state": {"method": "r²SCAN+rVV10", "program": "dft", "energy_above_hull_meV_per_atom": 6, "magnetic_order": "none"}, "notes_on_the_results": {"notes": ["The remaining notes are on the crystal's structure and ground state.", "The crystal lies 6 meV per atom above another structure of this formula, a measured one (COD 1527122) in space group Pnma too but with its atoms arranged differently."]}, "run_times": {"this_property": ["r²SCAN+rVV10 single point with electric field gradients (20 atoms, 84 k-points): 14 s on 16 vCPUs (AMD EPYC)."]}}